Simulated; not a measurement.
{"formula": "Hf3N4", "space_group": "I-43d", "property": "second-order optical susceptibility", "method": {"name": "r²SCAN perturbation theory to third order, for the electrons at low frequency with the ions held", "program": "The DFT code, with our own scripts for the figures over directions", "known_error": "In our tests on CdTe, ZnGeP₂, GaAs and ZnO, whose gaps in r²SCAN are under 1.5 eV, the largest entries were 1.2, 1.2, 1.35 and 3.2 times those measured with infrared light (ZnO's by Zu et al., arXiv:2304.14532), and a smaller entry was far rougher."}, "notes": ["The response has local fields but no excitons, and keeps r²SCAN's own gap, which is about 1.4 eV on its k-mesh, though a mesh can miss the band edges.", "d is half of χ⁽²⁾, in Voigt's notation with x, y and z along a, b and c. Symmetry, and Kleinman's at low frequency, gives the entries that aren't listed, and all change sign in the inverted crystal.", "A powder's d is Kurtz and Perry's root mean square over orientations, which ignores phase matching. The largest d is a size, without its sign.", "A direction in square brackets is a lattice vector's.", "The values leave out spin–orbit coupling.", "The remaining notes are on the crystal's structure and ground state.", "The measured crystal that matches it was made under high pressure, and may be only metastable at normal pressure.", "A real form can lie above another if it is made at high pressure or temperature. DFT can also misrank two forms, as r²SCAN puts rutile above anatase, and hcp Co above bcc.", "The gap in r²SCAN is typically 20 to 30% too narrow, by our tests.", "With spin–orbit coupling a gap in r²SCAN is usually too narrow, so it needn't be nearer the real one than the gap without."], "caution": "The crystal's structure or ground state is in some doubt; see the notes after the results.", "values": {"powder_d_pm_per_V": 4.66, "largest_d_with_pump_and_harmonic_polarised_alike_pm_per_V": 6.37, "light_polarised_for_that_d": "along [111]", "d_pm_per_V": {"d14": 5.51}, "refractive_index": 3.177, "miller_ratio_pm_per_V": 0.006}, "structure": {"cell": {"a": 6.707}, "sites": [["Hf", "12a", 0.375, 0, 0.25], ["N", "16c", 0.065, 0.065, 0.065]], "relaxed_in": "r²SCAN", "starting_structure": "a measured one from the Crystallography Open Database"}, "ground_state": {"method": "r²SCAN", "program": "dft", "energy_above_hull_meV_per_atom": 87, "magnetic_order": "none"}, "notes_on_the_results": {"notes": ["Miller's ratio is the powder's d over the cube of the mean linear susceptibility. The run bounds its own numerical error at 0.21 pm/V in an entry of d.", "The remaining notes are on the crystal's structure and ground state.", "The crystal lies 87 meV per atom above another structure of this formula, one from OQMD in space group C2/m."]}, "run_times": {"this_property": ["r²SCAN DFPT Raman tensors and χ⁽²⁾ with their ground state (14 atoms, 4×4×4 k-mesh, 8×8×8 k-mesh for the field's response in a reduced basis): 9.0 min on 16 vCPUs (AMD EPYC)."]}}